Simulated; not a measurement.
{"formula": "Pa3PuO8", "space_group": "Pm-3m", "property": "plasma frequency and Fermi velocity", "method": {"name": "r²SCAN+U (U = 1 eV on Pu)", "program": "The DFT code and BoltzTraP2 26.3.1", "known_error": "In our tests on 28 metals, its plasma frequencies missed the measured ones by 13% in the median and were mostly too high, most of all in the magnets Fe and FeSn, at 1.7 and 2.6 times the measured."}, "notes": ["BoltzTraP2 interpolated the bands from 355 irreducible k-points. The sums over the Fermi surface are at 300 K, without spin–orbit coupling, averaged over magnetic domains. The plasma frequency is Drude's, unscreened. All electrons are taken to have one mean free path λ, which isn't calculated. Correlations that make electrons heavier are left out.", "In reality an actinide's 5f bands are much changed by spin–orbit coupling and by correlation, which are left out, so these figures are only a rough guide wherever those bands reach the Fermi level.", "These figures depend on the U, and this method can leave a real Mott insulator metallic.", "These are the figures of the magnetic order that is given, and can change much with that order.", "The remaining notes are on the crystal's structure and ground state.", "Few compounds of Pa have been made, so a missing competing phase is likelier than usual.", "A partly filled 5f shell has several states in r²SCAN, and a calculation can end in one that is up to 0.1 eV per atom above the lowest, with another gap and another ranking of the magnetic orders.", "The ground state's moments on protactinium and plutonium are the spins alone, without the orbital moments that spin–orbit coupling brings. The real moments on protactinium and plutonium, and their order, may be quite different, or they may vanish.", "r²SCAN+U can choose the wrong magnetic order, or give one to a crystal that really has none."], "caution": "The crystal's structure or ground state is in some doubt; see the notes after the results.", "values": {"plasma_frequency_eV": 1.33, "rms_fermi_velocity_1e5_m_per_s": 1.56, "resistivity_times_mean_free_path_1e-16_ohm_m2": 47.6, "spin_polarisation_of_current_percent": 100}, "structure": {"cell": {"a": 5.461}, "sites": [["Pa", "3c", 0, 0.5, 0.5], ["Pu", "1a", 0, 0, 0], ["O", "8g", 0.256, 0.256, 0.256]], "relaxed_in": "r²SCAN+U (U = 1 eV on Pu)", "starting_structure": "a calculated one from the Alexandria database"}, "ground_state": {"method": "r²SCAN+U", "program": "dft", "energy_above_hull_meV_per_atom": 0, "magnetic_order": "ferromagnetic", "kind_of_order_is_decided_in_this_method": false}, "notes_on_the_results": {"notes": ["The mean plasma frequency is 1.33 eV for the majority spin and 0.04 eV for the minority spin, which add in squares. In these sums the two spins have 0.38 and 0.00 states per eV and atom. With one relaxation time, the current's spin polarisation is 100%, in favour of the majority spin.", "The remaining notes are on the crystal's structure and ground state.", "The magnetic order is undecided, since the lowest states are too close to rank with confidence.", "An order of the f orbitals shifts atoms by up to 0.02 Å, which is averaged out in the structure that is given.", "r²SCAN puts the filled 5f levels of protactinium too high and the empty ones too low, which can close a gap, and then makes its magnetic order unreliable. Such salts are usually insulators, so the real crystal may well have a gap.", "Spin–orbit coupling takes the ground state's density of states at the Fermi level from 0.38 to 0.59 per eV per atom. So large a change may come from a sharp peak, and is then unreliable."]}, "run_times": {"this_property": ["r²SCAN+U single point with band energies, 3 runs (12 atoms, 640 k-points, spin-polarised): from 86 s (bands at 320 k-points) to 3.3 min (bands at 355 k-points) on 16 vCPUs, summing to 7.5 min.", "BoltzTraP2, band interpolation and Boltzmann transport, 2 runs (12 atoms, 13 bands): 6 s (131 irreducible k-points) and 6 s (355 irreducible k-points) on 4 vCPUs (AMD EPYC).", "Together these used 2.0 vCPU-hours."]}}